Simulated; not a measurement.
{"formula": "PdS2", "space_group": "Pnnm", "property": "plasma frequency and Fermi velocity", "method": {"name": "r²SCAN", "program": "The DFT code and BoltzTraP2 26.3.1", "known_error": "In our tests on 28 metals, its plasma frequencies missed the measured ones by 13% in the median and were mostly too high, most of all in the magnets Fe and FeSn, at 1.7 and 2.6 times the measured."}, "notes": ["BoltzTraP2 interpolated the bands from 5880 irreducible k-points. The sums over the Fermi surface are at 300 K, without spin–orbit coupling. The plasma frequency is Drude's, unscreened. All electrons are taken to have one mean free path λ, which isn't calculated. Correlations that make electrons heavier are left out."], "caution": "The crystal's structure or ground state is in some doubt; see the notes after the results.", "values": {"plasma_frequency_eV": 4.45, "rms_fermi_velocity_1e5_m_per_s": 5.4, "resistivity_times_mean_free_path_1e-16_ohm_m2": 14.7, "lowest_plasma_frequency_eV": 4.06, "highest_plasma_frequency_eV": 4.92, "resistivity_times_mean_free_path_along_best_axis_1e-16_ohm_m2": 11.7, "resistivity_times_mean_free_path_along_worst_axis_1e-16_ohm_m2": 18.1}, "structure": {"cell": {"a": 4.827, "b": 5.752, "c": 3.841}, "sites": [["Pd", "2a", 0, 0, 0], ["S", "4g", 0.1715, 0.3977, 0]], "relaxed_in": "r²SCAN", "starting_structure": "a calculated one from the Open Quantum Materials Database"}, "ground_state": {"method": "r²SCAN", "program": "dft", "energy_above_hull_meV_per_atom": 87, "magnetic_order": "none"}, "notes_on_the_results": {"notes": ["The plasma frequency is 4.92 eV along a, 4.34 along b and 4.06 along c, with a root mean square of 4.45. On their own k-mesh, these sums have 0.46 states per eV and atom at the Fermi level.", "The resistivity times λ is 11.7 × 10⁻¹⁶ Ω m² along a, 15.7 along b and 18.1 along c, with a harmonic mean of 14.7.", "The remaining notes are on the crystal's structure and ground state.", "The crystal lies 87 meV per atom above another structure of this formula, a measured one (COD 2310589) in space group Pbca."]}, "run_times": {"this_property": ["r²SCAN single point with band energies (6 atoms, 420 k-points, bands at 125 k-points): 25 s on 4 vCPUs (Intel Xeon).", "r²SCAN single point with band energies, 10 runs (6 atoms, 420 k-points): from 7 s (bands at 320 k-points) to 32 s (bands at 2,130 k-points) on 16 vCPUs, summing to 2.2 min.", "BoltzTraP2, band interpolation and Boltzmann transport, 4 runs (6 atoms, 4 bands): from 6 s (125 irreducible k-points) to 26 s (2,130 irreducible k-points) on 4 vCPUs (AMD EPYC), summing to 44 s.", "BoltzTraP2, band interpolation and Boltzmann transport (6 atoms, 4 bands, 5,880 irreducible k-points): 2.1 min on 32 vCPUs (AMD EPYC).", "Together these used 1.8 vCPU-hours."]}}